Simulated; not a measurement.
{"formula": "Ni2Pd", "space_group": "Pnma", "property": "magnetocrystalline anisotropy and orbital moments", "method": {"name": "r²SCAN with spin–orbit coupling, in the projected form, by second variation, summed by tetrahedra, without the spins' canting", "program": "dft", "known_error": "On 20 ferromagnetic metals in our tests, given their measured structures and orders, it had the measured easy direction for 16 and the anisotropy constant within a factor of two for 10, but another order can reverse its sign. r²SCAN has no unique form for spins that can tilt. On 60 random magnets with small cells, in the DFT code but with smearing, older PAW data and coarser k-meshes, the spin–orbit part in its multicollinear form, which we trust less, differed from the projected form's by a median of 21%, and had the other sign for 6."}, "notes": ["The anisotropy field is 2K/M, the magnetic hardness is √(K/μ₀M²), and the bound on the energy product is for a coercivity as large as that field.", "The anisotropy is for 0 K, and includes the dipolar energy. We haven't tested the orbital moments against measurements.", "An element's sites are numbered as they come in the structure.", "The remaining notes are on the crystal's structure and ground state.", "r²SCAN can give a metal moments that are too large, or that the real one lacks, and can choose the wrong order."], "caution": "The crystal's structure or ground state is in some doubt; see the notes after the results.", "structure": {"cell": {"a": 4.507, "b": 4.226, "c": 7.668}, "sites": [["Ni", "4c", 0.1456, 0.25, 0.0079], ["Ni", "4c", 0.1843, 0.25, 0.325], ["Pd", "4c", 0.146, 0.25, 0.6544]], "relaxed_in": "r²SCAN", "starting_structure": "a calculated one from the Alexandria database"}, "values": {"anisotropy_constant_MJ_per_m3": 0.77, "anisotropy_energy_meV_per_magnetic_atom": 0.088, "easy_axis": "c", "hard_axis": "a", "direction_is_clear_of_the_k_point_error": true, "anisotropy_field_T": 3.3, "magnetic_hardness_parameter": 1.66, "bound_on_the_energy_product_kJ_per_m3": 70, "spin_magnetisation_T": 0.59, "orbital_moments_μB": {"spins along c": {"Ni1": 0.064, "Ni2": 0.067, "Pd": 0.024}, "spins along b": {"Ni1": 0.059, "Ni2": 0.062, "Pd": 0.026}}}, "ground_state": {"method": "r²SCAN", "program": "dft", "energy_above_hull_meV_per_atom": 77, "magnetic_order": "ferromagnetic"}, "notes_on_the_results": {"notes": ["Spin–orbit coupling is added to the collinear state by second variation. In r²SCAN the spin moments within atomic spheres are Ni1 0.87, Ni2 0.91, Pd 0.24 μB.", "The easiest direction is c. Spins along b cost 0.088 meV per magnetic atom more, and along a, the hardest, 0.121. The barrier between the first two is K = 0.77 MJ/m³, to within about 0.05 from the k-points and how they are summed.", "In meV per magnetic atom, the energy along b less that along c is made of +0.099 from spin–orbit coupling in second variation with smearing, −0.012 from removing the smearing and +0.001 from the dipolar fields between the atoms (without a sample's shape). Half the change in each element's spin–orbit energy is Ni +0.136, Pd −0.037. That splits what two elements cause together equally between them, and would add up to the first part if second order were exact.", "Orbital moments are means over a site's atoms, projected on orthogonalised (Löwdin) atomic orbitals, in second variation, and positive where parallel to the atom's spin.", "The dipolar part is summed over the spin density of the run without spin–orbit coupling. It leaves out each atom's field on itself, taking an atom to be all the points that lie nearest to it.", "In its projected form, r²SCAN sees the spin density only along the direction that is being tested, so a tilt of the spins away from that direction has no exchange field. Symmetry lets the spins cant when they lie along some of these directions. The projected form leaves out the energy of that canting, which can exceed the whole anisotropy, and reverse its sign.", "The finest k-mesh has 8,640 points. The directions' energies are summed on it by tetrahedra, which have no smearing but converge more slowly with the k-mesh. The density, the spin and orbital moments and the elements' shares have a Gaussian smearing of 0.1 eV. The PAW data and the cutoff, of 528 eV, are the defaults of the DFT code.", "The remaining notes are on the crystal's structure and ground state.", "Another structure of this formula, one from Alexandria in space group I4/mmm, lies 30 meV per atom below the crystal."]}, "run_times": {"this_property": ["r²SCAN single point (12 atoms, 320 k-points, spin-polarised): 23 s on 8 vCPUs (Intel Xeon).", "NumPy and SciPy, dipolar sum over the spin density: 4 s on 8 vCPUs (Intel Xeon).", "r²SCAN single point with force-theorem magnetic anisotropy, continued from the converged state, 2 runs (12 atoms, 320 k-points, spin-polarised): 4.1 min (2,560-point k-mesh for the non-self-consistent bands) and 8.6 min (8,640-point k-mesh for the non-self-consistent bands) on 8 vCPUs (Intel Xeon).", "Together these used 1.7 vCPU-hours."]}}